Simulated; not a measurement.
{"formula": "ZnSiO3", "space_group": "Ibam", "property": "orbital make-up of the electronic states", "method": {"name": "r²SCAN, with Löwdin's projections of the states", "program": "our DFT code", "known_error": "In our tests on 61 crystals, our DFT code and VASP agreed within 0.05 eV on a centre and 1 point on a share nine times in ten, but another choice of orbitals often changes a share by 10 to 60% of itself, and typically moves a centre by 0.1 eV, or by 0.3 for an early metal's d and 0.7 for a metal's p."}, "notes": ["Our DFT code projects the states on free atoms' orbitals, made orthogonal by Löwdin's method, and our own script averages over energy, so counts and shares are approximate.", "A shell's centre is the mean energy of the middle 80% of its filled states, over all its element's atoms, and its marks are the means around their 10% and 90% points. Its count includes its share of the bonds, so a formally empty shell has one too.", "What a shell has below the lowest energy that is counted, as in the 2s bands of N, O and F, is left out, so its count can be short.", "In our tests against measurement (in arXiv:1505.05245 and arXiv:2007.11150), r²SCAN put the d states of Zn and Cd 1.6 to 3.2 eV too high.", "Energies are from the valence-band top, and states are counted down to −12 eV, or −17 for Zn 3d. A shell may have gaps between its marks, so its centre is a mean and needn't be a level. Weight in a distant band can pull a mark far out, and the centre too.", "The shares of the highest filled and the lowest empty state are means over any states that are degenerate with them. Those within 0.3 eV can differ, since a flatter band nearby can outweigh that state.", "The remaining notes are on the crystal's structure and ground state.", "The gap in r²SCAN is typically 20 to 30% too narrow, by our tests."], "caution": "Some of these results are doubtful; see the notes after them.", "values": {"filled_shells": {"Zn 3d": {"electrons_per_atom": 9.9, "centre_eV": -3.78, "lower_mark_eV": -5.1, "upper_mark_eV": -1.5}, "Si 3p": {"electrons_per_atom": 0.9, "centre_eV": -4.44, "lower_mark_eV": -6.7, "upper_mark_eV": -1.7}, "O 2p": {"electrons_per_atom": 5.3, "centre_eV": -2.73, "lower_mark_eV": -6.3, "upper_mark_eV": -0.4}}, "shares_within_0.3_eV_of_the_valence_band_top_percent": {"O 2p": 83, "Zn 3d": 15, "Si 3p": 1, "the rest": 2}, "shares_within_0.3_eV_of_the_conduction_band_bottom_percent": {"O 2p": 5, "Si 3p": 1, "the rest": 94}, "shares_of_the_highest_filled_state_percent": {"O 2p": 82, "Zn 3d": 16, "the rest": 2}, "shares_of_the_lowest_empty_state_percent": {"O 2p": 3, "the rest": 96}}, "structure": {"cell": {"a": 9.385, "b": 9.628, "c": 5.469}, "sites": [["Zn", "8g", 0, 0.1887, 0.25], ["Si", "8j", 0.2085, 0.4179, 0], ["O", "8f", 0.3345, 0, 0.25], ["O", "8j", 0.1189, 0.2742, 0], ["O", "8j", 0.12, 0.8962, 0]], "relaxed_in": "r²SCAN", "starting_structure": "a calculated one from the Materials Project"}, "ground_state": {"method": "r²SCAN", "program": "our DFT code", "energy_above_hull_meV_per_atom": 39, "magnetic_order": "none"}, "notes_on_the_results": {"notes": ["The rest of the states lies in shells that aren't named, such as most elements' outer s, or in no orbital, as between the atoms. At the conduction-band bottom it is so large that the named shells are a poor description. Most metals' empty p shells aren't projected on, so their neighbours' counts and shares take in part of that weight.", "The remaining notes are on the crystal's structure and ground state.", "Another structure of this formula, a measured one (COD 2106565) in space group C2/c, lies 11 meV per atom below the crystal."]}, "run_times": {"this_property": ["Our DFT code, r²SCAN single point with density of states (20 atoms, 6×6×6 k-mesh, 12×12×12 k-mesh for the density of states): 37 s on 16 vCPUs (AMD EPYC)."]}}